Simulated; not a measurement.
{"formula": "Cs3BaMn2F9", "space_group": "P-3m1", "property": "refractive index and optical absorption", "method": {"name": "r²SCAN+U by independent particles, moved to HSE06's gap, without excitons, local fields, phonons or spin–orbit coupling", "program": "dft", "known_error": "We have no test on magnets, and in our tests on 54 other crystals with direct gaps over 1.2 eV, it missed the refractive index measured below the gap by 3% on average."}, "notes": ["In a magnet one shift for all transitions is crude, and those within an ion's own shell, which colour many such crystals, are missing.", "The onsets share the error of HSE06's gap. We have no test on such salts of divalent manganese, and in our tests on ten ionic halides without moments, to which it gave 4 to 6 eV, HSE06 was 1.1 to 2.6 eV narrower than the measured band gap.", "The remaining notes are on the crystal's structure and ground state.", "In our tests on five chlorides and bromides, the gap in r²SCAN with a U was up to 1.5 eV too narrow. We have tested no fluoride, whose gap may be several eV too narrow.", "r²SCAN+U can choose the wrong magnetic order, or give one to a crystal that really has none."], "caution": "The crystal's structure or ground state is in some doubt; see the notes after the results.", "values": {"refractive_index_at_long_wavelengths": 1.55, "electronic_permittivity": 2.39, "refractive_index_at_589_nm": 1.56, "birefringence_at_long_wavelengths": 0.002, "birefringence_at_589_nm": 0.002, "abbe_number": 75, "onset_of_direct_absorption_at_1_per_μm_eV": 6.68, "onset_above_band_gap_eV": 1.16, "onset_of_direct_absorption_at_10_per_μm_eV": 7.86, "direct_absorption_at_589_nm_per_μm": 0, "efficiency_of_an_ideal_solar_cell_0.5_μm_thick_by_direct_absorption_percent": 0.0}, "structure": {"cell": {"a": 6.388, "c": 7.986}, "sites": [["Cs", "1a", 0, 0, 0], ["Cs", "2d", "1/3", "2/3", 0.3169], ["Ba", "1b", 0, 0, 0.5], ["Mn", "2d", "1/3", "2/3", 0.8519], ["F", "3e", 0.5, 0, 0], ["F", "6i", 0.1807, 0.8193, 0.6946]], "relaxed_in": "r²SCAN+U (U = 1.7 eV on Mn)", "starting_structure": "a calculated one from the Alexandria database"}, "ground_state": {"method": "r²SCAN+U", "program": "dft", "energy_above_hull_meV_per_atom": 33, "magnetic_order": "antiferromagnetic"}, "notes_on_the_results": {"notes": ["Every transition is moved up by 0.95 eV, which makes the least direct gap 5.56 eV, as in HSE06. The band gap in HSE06 is 5.52 eV, and without phonons nothing is absorbed between the two.", "The transition across r²SCAN+U's least direct gap, at Γ, is weak: its Kane energy 2|p|²/m is 0.01 eV, as a mean over polarisations (0.02 across c and 0.00 along c). That is summed over the 2 transitions within about 0.03 eV of the lowest. The first transition at that point whose mean Kane energy is 1 eV or more lies 2.83 eV higher.", "Direct absorption that is under 1 per μm, but can still matter in a thick piece, begins at the least direct gap of 5.56 eV.", "The polarisations' onsets lie close together: their spread, from where one reaches 1 per μm to where all do, is 0.04 eV.", "Up to 13 eV, the mean ε₂, smoothed by 0.1 eV, has peaks of 0.58 at 8.0 eV, 2.4 at 9.9 eV and 2.8 at 11.4 eV.", "The remaining notes are on the crystal's structure and ground state.", "In rougher runs, whose k-points may differ, another magnetic order lies only 2.8 meV per Mn above the one that is given, and has a gap in r²SCAN+U that is about 0.4 eV narrower."]}, "run_times": {"this_property": ["HSE06 single point with band energies (15 atoms, 18 k-points, bands at 2 k-points, spin-polarised): 55 s on 16 vCPUs (Intel Xeon).", "r²SCAN+U single point with independent-particle optics (15 atoms, 144 k-points, 136 bands, k·p interpolation between the k-points, spin-polarised): 4.7 min on 4 vCPUs (Intel Xeon).", "r²SCAN+U single point with independent-particle optics (15 atoms, 144 k-points, 1 k-point for the optics, 49 empty bands, spin-polarised): 52 s on 16 vCPUs (Intel Xeon).", "Together these used 47 vCPU-minutes."]}}